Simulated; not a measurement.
{"formula": "Ta2Cr3Cu", "space_group": "P6_3/mmc", "property": "optical response and colour of a metal", "method": {"name": "r²SCAN", "program": "dft", "known_error": "In our tests on 21 metals, its reflectance near 633 nm missed the measured one by 4 percentage points in the median, but by 19 to 28 in copper, TiN and AuAl₂, and in an earlier test by 38 in VN."}, "notes": ["The spectrum is that of independent particles, without local fields or spin–orbit coupling. The free electrons' damping isn't calculated, but taken as 0.1 eV. The transitions between bands are smeared by 0.1 eV, and their lifetimes, which would smooth peaks and dips, are left out.", "A reflectance is a flat surface's at normal incidence, and the colour is that of its mirror reflection in daylight. They and ε are means over polarisations. The film is free-standing and has that mean ε, and the sunlight is AM1.5G. The sphere is far smaller than the wavelength, and a value for a range is a mean over photon energy.", "These are the figures of the magnetic order that is given, and can change much with that order. The plasma energy and colour can be far off if the moments are false. Its magnetic order, with its orbitals, has less symmetry than the structure, and so adds to any difference between polarisations. Domains, or warmth, would average that part out.", "The lowest plasmon is taken as the first energy at which ε₁ rises through zero with an ε₂ under 2, or under 5 if that zero is sharp. The strongest peak of energy loss can lie far higher. Over 8 eV ε₁ often grazes zero, so the plasmon can be many eV wide, and another zero could have counted. Its energy hasn't been tested against measurement.", "The remaining notes are on the crystal's structure and ground state.", "r²SCAN puts the magnetic metals Cr, Fe and Co too low in energy beside many of their compounds, so one that has been made can seem unstable, most of all where that element is among its competing phases.", "r²SCAN can give a metal moments that are too large, or that the real one lacks, and can choose the wrong order."], "caution": "The crystal's structure or ground state is in some doubt; see the notes after the results.", "structure": {"cell": {"a": 4.769, "c": 8.295}, "sites": [["Ta", "4f", "1/3", "2/3", 0.0659], ["Cr", "6h", 0.8289, 0.6578, 0.25], ["Cu", "2a", 0, 0, 0]], "relaxed_in": "r²SCAN", "starting_structure": "a calculated one from the Materials Project"}, "values": {"unscreened_plasma_energy_of_free_electrons_eV": 3.54, "polarisation_of_plasmon_and_onset": "none, as they are those of the mean ε", "lowest_plasmon_eV": 20.03, "interband_onset_eV": null, "reflectance_percent": {"450 nm": 58, "550 nm": 61, "633 nm": 62, "650 nm": 62}, "permittivity_at_633_nm": {"ε1": 0.65, "ε2": 35}, "interband_ε2": {"0.5 eV": 100, "0.75 eV": 57, "1 eV": 39, "1.25 eV": 36, "1.5 eV": 37, "2 eV": 34, "3 eV": 20, "5 eV": 12}, "colour_CIELAB": {"L*": 82, "a*": 0, "b*": 3, "C*": 3}, "sunlight_absorbed_by_an_opaque_piece_percent": 37, "daylight_through_a_10_nm_film_percent": 14, "width_of_hyperbolic_range_eV": null, "absorption_of_a_small_sphere_in_water_um2_per_um3": {"400 to 700 nm": 10, "700 to 1350 nm": 3.6}, "mean_interband_ε2_from_800_to_2500_nm": 49}, "ground_state": {"method": "r²SCAN", "program": "dft", "energy_above_hull_meV_per_atom": 114, "magnetic_order": "ferrimagnetic", "kind_of_order_is_decided_in_this_method": false}, "notes_on_the_results": {"notes": ["The free electrons' plasma energy is 3.54 eV (3.6 across c and 3.5 along c). The mean ε₁ first rises through zero at 1.06 eV, but with an ε₂ of 39 that is too damped to count as a plasmon. The lowest zero that is sharp, or has little loss, is the plasmon at 20.03 eV.", "The mean ε₂ of the transitions between bands is already over 1 at 0.3 eV, the lowest energy that is looked at, so no onset is given. A clear window, in which it stays under 1 just above the plasmon, is looked for only where the plasmon lies under 5 eV.", "At 633 nm, by axis, ε is 0.01 + 33i across c and 1.9 + 37i along c.", "The absorption of a small sphere of it in water has no strong, clear peak between 0.5 and 5 eV, but rises to 46 μm² per μm³ by 5 eV. The sphere's plasmon needs ε₁ near −3.5 and a small ε₂.", "From 1.74 eV to 2.23 eV, ε₁ is negative for one polarisation and positive for another, and that is the widest of several such stretches. But to count as hyperbolic it has to be larger in size than ε₂ in both, and no such range is 0.05 eV wide. Within that stretch it comes nearest at 1.95 eV, where ε is 0.06 + 33i across c and 2.3 + 37i along c.", "The order of its spins splits polarisations that the structure makes alike, so its contrast between polarisations and any hyperbolic range may owe something to that order, and aren't given as values.", "The remaining notes are on the crystal's structure and ground state.", "In its magnetic order, a distortion strains the crystal by up to 0.4%, which is averaged out in the structure that is given."]}, "run_times": {"this_property": ["r²SCAN single point with independent-particle optics (12 atoms, 540 k-points, 270-point k-mesh for the optics, 192 bands, k·p interpolation between the k-points, spin-polarised): 70 s on 16 vCPUs (AMD EPYC)."]}}